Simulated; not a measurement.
{"formula": "Cs2UO2Br4", "space_group": "P2_1/c", "property": "relaxed structure and formation energy", "method": {"name": "r²SCAN+rVV10", "program": "dft", "known_error": "On compounds of Pa to Cm in our tests, with or without rVV10, it missed over 50 measured formation enthalpies by 0.07 to 0.08 eV per atom and 147 volumes by 2.2% on average. Its competing phases and elements may have used any of our builds. Put on one zero, their energies agreed within 0.13 meV per atom in nine of ten, but about one magnetic run in fifty ended in another state."}, "notes": ["A learned potential took the relaxation's first steps, and DFT finished it. No distortion of lower symmetry was looked for, except any that an order of spins or orbitals brings, so the crystal may be unstable against one.", "The values with spin–orbit coupling rest on a further run, with no atom moved. All the others leave it out. With Pa to Cm we haven't tested the coupling's effect on the formation energy against measurement, and it can differ much between functionals and between programs.", "The hull is built from a list of measured and predicted phases of these elements, in the same method. Most of those were relaxed by a learned potential and then loosely by DFT, which in a few left the potential's cell as it was.", "In our tests the cohesive energies of Th to Cm missed by up to 1 eV per atom.", "A label such as Br1 counts that element's sites, in the structure's order.", "The formation energy is relative to bcc Cs, α-U, O₂ molecules and solid Br₂.", "Our list of phases has no other structure of this formula, so none was compared.", "Uranium has no stable isotope, so this crystal is radioactive.", "Where empty 5f levels set the gap, that in r²SCAN+rVV10 can be far narrower than a hybrid functional's, and we haven't tested it against measurement.", "With spin–orbit coupling a gap in r²SCAN+rVV10 is usually too narrow, so it needn't be nearer the real one than the gap without."], "caution": "Some of these results are doubtful; see the notes after them.", "structure": {"cell": {"a": 6.372, "b": 9.681, "c": 9.863, "beta": 104.24}, "sites": [["Cs", "4e", 0.3258, 0.1186, 0.6628], ["U", "2a", 0, 0, 0], ["O", "4e", 0.2134, 0.1001, 0.963], ["Br", "4e", 0.1571, 0.0602, 0.2868], ["Br", "4e", 0.2576, 0.7404, 0.528]], "relaxed_in": "r²SCAN+rVV10", "before_relaxation": {"source": "a calculated one from the Alexandria database", "space_group": "P2_1/c", "cell": {"a": 6.459, "b": 11.243, "c": 9.744, "beta": 104.43}, "sites": [["Cs", "4e", 0.319, 0.1598, 0.6671], ["U", "2a", 0, 0, 0], ["O", "4e", 0.2097, 0.09, 0.9586], ["Br", "4e", 0.1839, 0.0352, 0.2948], ["Br", "4e", 0.2386, 0.7107, 0.5034]]}}, "values": {"formation_energy_eV_per_atom": -2.294, "energy_above_hull_meV_per_atom": 0, "cohesive_energy_eV_per_atom": 4.43, "band_gap_eV": 2.15, "gap_is_direct": true, "least_direct_gap_eV": 2.15, "density_g_per_cm3": 4.82, "volume_Å3_per_atom": 32.76, "magnetic_order": "none", "formation_energy_with_spin_orbit_eV_per_atom": -2.304, "band_gap_with_spin_orbit_eV": 1.95, "least_direct_gap_with_spin_orbit_eV": 1.95, "dimensions_of_bonding": 3, "is_polar": false, "nearest_neighbours_Å": {"U–O": 1.78, "U–Br": 2.82, "Cs–O": 3.22}, "neighbours": {"Cs": "2 O at 3.22 and 3.33 Å and 8 Br at 3.60 to 3.97 Å", "U": "2 O at 1.78 Å (180° apart) and 4 Br at 2.82 Å [UO₂Br₄ octahedron, uneven bonds]", "O": "1 U at 1.78 Å and 2 Cs at 3.22 and 3.33 Å", "Br1": "1 U at 2.82 Å and 4 Cs at 3.60 to 3.67 Å", "Br2": "1 U at 2.82 Å and 4 Cs at 3.71 to 3.97 Å"}, "lowest_mixture_of_other_formulas": [{"formula": "UO2Br", "space_group": "Cmcm", "share_of_atoms": 0.444, "formation_energy_eV_per_atom": -2.947, "structure_is_from": "the Materials Project"}, {"formula": "CsBr", "space_group": "Pm-3m", "share_of_atoms": 0.333, "formation_energy_eV_per_atom": -2.06, "structure_is_from": "the Materials Project"}, {"formula": "CsBr3", "space_group": "Pnma", "share_of_atoms": 0.222, "formation_energy_eV_per_atom": -1.102, "structure_is_from": "the Materials Project"}], "energy_above_that_mixture_meV_per_atom": -53}, "measured": ["Measured at 100 K: a = 6.350 Å, b = 9.742 Å, c = 9.927 Å and β = 104.51° (Wilson et al., Inorganic Chemistry, 2011; COD 4326620). The relaxed volume is 0.8% smaller. In the measured cell, the relaxed fractional coordinates put every atom within 0.03 Å of its measured place.", "Measured: volume 33.03 Å³/atom (100 K, diffraction).", "Measured: volume 33.64 Å³/atom (diffraction)."], "notes_on_the_results": {"notes": ["The crystal's relaxation moved far from the starting structure.", "No moments survive from a start with parallel spins.", "The band gap is direct, at the zone-boundary point k = (0.5, 0, 0). The conduction bands are as low at Γ, to within 0.01 eV. Here k is in the reciprocal axes of the conventional cell."]}, "run_times": {"relaxation_and_ground_state": ["The learned potential PET-OMat, first guess at the structure, which DFT may not use (18 atoms): 10 s on 4 vCPUs (Intel Xeon).", "r²SCAN+rVV10 single point, 2 runs (18 atoms, 12 k-points): 23 s and 68 s (spin-polarised) on 4 vCPUs (Intel Xeon).", "r²SCAN+rVV10 single point (18 atoms, 60 k-points): 18 s on 16 vCPUs (Intel Xeon).", "r²SCAN+rVV10 relaxation, 2 runs (18 atoms): 43 s (20 k-points, 2 steps) and 3.3 min (12 k-points, 15 steps) on 16 vCPUs (Intel Xeon).", "r²SCAN+rVV10 single point with band energies, 2 runs (18 atoms, 20 k-points): 14 s (bands at 10 k-points) and 20 s (bands at 75 k-points) on 16 vCPUs (Intel Xeon).", "r²SCAN+rVV10+SOC single point with band energies, 2 runs (18 atoms, 12 k-points): 28 s (with a search for the band edges over many further k-points) and 33 s (bands at 14 k-points) on 16 vCPUs (Intel Xeon).", "Together these used 1.7 vCPU-hours."]}}